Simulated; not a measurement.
{"formula": "C8H17BrN2", "space_group": "P2_1", "property": "relaxed structure and formation energy", "method": {"name": "r²SCAN+rVV10", "program": "dft", "known_error": "On molecular and organic crystals with hydrogen in our tests, none with a Hubbard U, it put 14 formation energies 0.1 eV per atom below their measured enthalpies, and made volumes 5% too small, on average. Its competing phases and elements may have used any of our builds. Put on one zero, their energies agreed within 0.13 meV per atom in nine of ten, but about one magnetic run in fifty ended in another state."}, "notes": ["The hull is built from a list of measured and predicted phases of these elements, in the same method. Most of those were relaxed by a learned potential and then loosely by DFT, which in a few left the potential's cell as it was.", "The formation energy leaves out zero-point energy, which matters with so much hydrogen.", "The cohesive energy is relative to free atoms, and not to free molecules.", "An organic compound can lie far above the hull and still keep, since its bonds change only over high barriers.", "The groups are judged by their atoms' distances, and leave out bonds to metals.", "A label such as C1 counts that element's sites, in the structure's order.", "The formation energy is relative to graphite, H₂ molecules, N₂ molecules and solid Br₂.", "Our list of phases has no other structure of this formula, so none was compared.", "In a crystal of molecules, the gap in r²SCAN+rVV10 was typically 35 to 45% narrower than by G₀W₀ in our tests."], "structure": {"cell": {"a": 6.705, "b": 11.065, "c": 6.657, "beta": 109.99}, "sites": [["C", "2a", 0.0076, 0, 0.3755], ["C", "2a", 0.0057, 0.3301, 0.8651], ["C", "2a", 0.0619, 0.2392, 0.718], ["C", "2a", 0.121, 0.4128, 0.5367], ["C", "2a", 0.2048, 0.8051, 0.6009], ["C", "2a", 0.2244, 0.0034, 0.1389], ["C", "2a", 0.3087, 0.8622, 0.4498], ["C", "2a", 0.3303, 0.118, 0.2476], ["H", "2a", 0.039, 0.6594, 0.3015], ["H", "2a", 0.0838, 0.7872, 0.0448], ["H", "2a", 0.122, 0.0529, 0.5002], ["H", "2a", 0.0933, 0.5596, 0.7482], ["H", "2a", 0.0886, 0.0239, -0.004], ["H", "2a", 0.1298, 0.447, 0.3858], ["H", "2a", 0.1433, 0.3781, 0.9726], ["H", "2a", 0.228, 0.2115, 0.7867], ["H", "2a", 0.2182, 0.1807, 0.2782], ["H", "2a", 0.2337, 0.8612, 0.7431], ["H", "2a", 0.2741, 0.7166, 0.6533], ["H", "2a", 0.2834, 0.4048, 0.649], ["H", "2a", 0.3352, 0.9464, 0.0937], ["H", "2a", 0.3754, 0.7943, 0.3715], ["H", "2a", 0.402, 0.1601, 0.1406], ["H", "2a", 0.4278, 0.929, 0.5333], ["H", "2a", 0.4561, 0.1001, 0.3999], ["N", "2a", 0.0249, 0.2922, 0.506], ["N", "2a", 0.1361, 0.9255, 0.2742], ["Br", "2a", 0.3845, 0.5833, 0.142]], "relaxed_in": "r²SCAN+rVV10", "before_relaxation": {"source": "a measured one from the Crystallography Open Database", "space_group": "P2_1", "cell": {"a": 6.737, "b": 11.197, "c": 6.785, "beta": 109.69}, "sites": [["C", "2a", 0.0026, 0, 0.3683], ["C", "2a", 0.0065, 0.3313, 0.863], ["C", "2a", 0.0651, 0.2419, 0.7183], ["C", "2a", 0.1229, 0.4147, 0.5422], ["C", "2a", 0.201, 0.8074, 0.5945], ["C", "2a", 0.2228, 0.0018, 0.1381], ["C", "2a", 0.3047, 0.8647, 0.446], ["C", "2a", 0.3313, 0.1145, 0.2434], ["H", "2a", 0.0208, 0.6686, 0.2961], ["H", "2a", 0.0681, 0.7895, 0.0538], ["H", "2a", 0.0951, 0.0512, 0.481], ["H", "2a", 0.0946, 0.5521, 0.7393], ["H", "2a", 0.1066, 0.0241, 0.009], ["H", "2a", 0.1265, 0.4464, 0.4072], ["H", "2a", 0.1355, 0.3684, 0.9608], ["H", "2a", 0.2154, 0.2194, 0.7814], ["H", "2a", 0.2274, 0.168, 0.2689], ["H", "2a", 0.2289, 0.8577, 0.721], ["H", "2a", 0.2639, 0.7278, 0.6393], ["H", "2a", 0.2699, 0.4096, 0.6398], ["H", "2a", 0.325, 0.9534, 0.096], ["H", "2a", 0.3739, 0.8026, 0.3879], ["H", "2a", 0.3971, 0.1545, 0.1526], ["H", "2a", 0.4127, 0.9235, 0.5231], ["H", "2a", 0.4397, 0.094, 0.3769], ["N", "2a", 0.0282, 0.2949, 0.5098], ["N", "2a", 0.134, 0.9257, 0.2721], ["Br", "2a", 0.3831, 0.5824, 0.1493]]}}, "values": {"formation_energy_eV_per_atom": -0.154, "energy_above_hull_meV_per_atom": 142, "cohesive_energy_eV_per_atom": 4.17, "band_gap_eV": 5.14, "gap_is_direct": false, "least_direct_gap_eV": 5.19, "density_g_per_cm3": 1.58, "volume_Å3_per_atom": 8.29, "magnetic_order": "none", "covalent_groups_of_non_metals_per_formula_unit": {"C8H17N2": 1}, "dimensions_of_bonding": 0, "is_polar": true, "nearest_neighbours_Å": {"C–H": 1.09, "C–N": 1.47, "H–Br": 2.69}, "neighbours": {"C1, C2, C3, C4, C5, C6 and C7": "2 H at 1.09 Å (108 to 111° apart), 1 N at 1.47 to 1.51 Å and 1 C at 1.51 to 1.54 Å (N–C–C 107 to 114°)", "C8": "3 H at 1.09 Å and 1 C at 1.51 Å", "H1, H2, H3, H4, H5, H6, H7, H8, H9, H10, H11, H12, H13, H14, H15, H16 and H17": "1 C at 1.09 Å", "N1": "3 C at 1.47 Å", "N2": "4 C at 1.51 Å", "Br": "2 H at 2.69 and 2.70 Å (135° apart)"}, "lowest_mixture_of_other_formulas": [{"formula": "CH4", "space_group": "I-43m", "share_of_atoms": 0.446, "formation_energy_eV_per_atom": -0.258, "structure_is_from": "the Materials Project"}, {"formula": "NH4Br", "space_group": "P-43m", "share_of_atoms": 0.214, "formation_energy_eV_per_atom": -0.6, "structure_is_from": "the Materials Project"}, {"formula": "C", "share_of_atoms": 0.196}, {"formula": "NH3", "space_group": "P2_13", "share_of_atoms": 0.143, "formation_energy_eV_per_atom": -0.365, "structure_is_from": "the Materials Project"}], "energy_above_that_mixture_meV_per_atom": 142}, "measured": ["Measured at 100 K: a = 6.737 Å, b = 11.197 Å, c = 6.785 Å and β = 109.69° (Lauw et al., Crystal Growth & Design, 2012; COD 4506149). The relaxed volume is 3.7% smaller. In the measured cell, the relaxed fractional coordinates put every atom but H within 0.06 Å of its measured place, and every H within 0.19 Å. A measured place of H is often rough, above all where it was found with X-rays, which hardly see H and put it too near the atom that it is bonded to."], "notes_on_the_results": {"notes": ["DFT reaches this structure both by itself and after a learned potential has taken the relaxation's first steps. No distortion of lower symmetry was looked for, except any that an order of spins or orbitals brings, so the crystal may be unstable against one.", "The strongest bonds, judged by their lengths, form separate C₈H₁₇N₂ groups and single Br atoms, and the shortest contact between those is H–H at 2.23 Å. That joins two of one kind of part, and not parts of different kinds. Between atoms other than H it is C–N at 3.34 Å.", "No moments survive from a start with parallel spins.", "The band gap is indirect, from the zone-boundary point k = (0.5, 0, 0) to Γ. The least direct gap lies at the zone-boundary point k = (0, 0, 0.5). Here k is in the reciprocal axes of the conventional cell."]}, "run_times": {"relaxation_and_ground_state": ["The learned potential PET-MAD, first guess at the structure, which DFT may not use (56 atoms): 64 s on 4 vCPUs (AMD EPYC).", "r²SCAN+rVV10 single point, 2 runs (56 atoms, 18 k-points, spin-polarised): 16 to 18 s each on 16 vCPUs (AMD EPYC).", "r²SCAN+rVV10 relaxation, 4 runs (56 atoms): from 12 s (20 k-points, 3 steps) to 29 s (90 k-points, 2 steps) on 16 vCPUs (AMD EPYC), summing to 87 s.", "r²SCAN+rVV10 single point with band energies, 3 runs (56 atoms, 18 k-points): from 12 s (bands at 20 k-points) to 30 s (bands at 81 k-points) on 16 vCPUs (AMD EPYC), summing to 64 s.", "Together these used 54 vCPU-minutes."]}}